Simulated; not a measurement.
{"formula": "Ag2TeS", "space_group": "Cm", "property": "spin–orbit splittings at the band edges", "method": {"name": "r²SCAN with spin–orbit coupling", "program": "dft", "known_error": "In our tests on 11 semiconductors with no atom heavier than tellurium, r²SCAN's split-off energies were typically 5% under the measured ones (in Carrier and Wei, arXiv:cond-mat/0403409), while its gaps are usually too narrow, and its spin splittings have had only one test against measurement (Sakano et al., arXiv:1205.3005)."}, "notes": ["The bands, and so the gap, were made self-consistent with spin–orbit coupling, with no atom moved.", "The ground state's gap with the coupling is from another run, whose band edges were sought in another way.", "Coordinates of k are in the reciprocal axes of the conventional cell.", "The remaining notes are on the crystal's structure and ground state.", "r²SCAN+rVV10 puts Cu's and Ag's filled d levels too high, so such a compound's gap is typically 0.6 to 1.1 eV too narrow, and can close.", "With spin–orbit coupling a gap in r²SCAN+rVV10 is usually too narrow, so it needn't be nearer the real one than the gap without."], "caution": "Some of these results are doubtful; see the notes after them.", "structure": {"cell": {"a": 5.667, "b": 7.648, "c": 4.402, "beta": 102.27}, "sites": [["Ag", "4b", 0, 0.2316, 0], ["Te", "2a", 0.4855, 0, 0.6043], ["S", "2a", 0.0444, 0, 0.3871]], "relaxed_in": "r²SCAN+rVV10", "starting_structure": "a calculated one from the Alexandria database"}, "values": {"r²SCAN_gap_without_the_coupling_eV": 0.2, "r²SCAN_gap_with_the_coupling_eV": 0.07, "valence_top_at": "near k = (0, 0.64, 0.01)", "conduction_bottom_at": "near k = (0.01, 1, 0.49)", "valence_spin_splitting_meV": 280, "conduction_spin_splitting_meV": 26, "conduction_spin_splitting_coefficient_α_eV_Å": 1.1}, "ground_state": {"method": "r²SCAN+rVV10", "program": "dft", "energy_above_hull_meV_per_atom": 50, "magnetic_order": "none"}, "notes_on_the_results": {"notes": ["r²SCAN's gap with the coupling, 0.07 eV, is well under HSE06's with spin–orbit coupling, 0.45, which can make the spin splittings many times too large.", "Without the coupling, neither edge is a threefold level that lies clear of the other bands, so no split-off energy is given.", "Spins at the valence edge: the band's two branches lie 279 meV apart, with their spins roughly along [2 0 1]. The edge is a valley away from the k-points at which time reversal makes them meet, so it has no linear coefficient. Of such points the band comes nearest to the edge at the zone-boundary point k = (0.5, 0.5, 0), 199 meV lower, near which its branches part by 2αk, with α of 0.96 eV Å along [2 −2 −3], 0.31 roughly along [3 1 2], and next to nothing at right angles to both.", "Spins at the conduction edge: the band's two branches lie 26 meV apart. The edge lies 0.019 Å⁻¹ from the zone-boundary point k = (0, 1, 0.5), where time reversal makes them meet, and 3.9 meV lower than the band there. Near that point they part by 2αk, with a linear coefficient α of 1.08 eV Å along [3 0 1] and next to nothing across it. The edge's offset is partly in a direction with less splitting, and parts the levels only as 0.012 Å⁻¹ would at the largest α. The spins keep mostly to one axis, along [0 1 0]. Their component along it makes up 100% of their squared length, with each direction of k weighted by its splitting squared. Rashba's pattern makes up 51% of the spins' squared length, with the same weights."]}, "run_times": {"this_property": ["r²SCAN single point, 2 runs (4 atoms): 8 s (96 k-points) and 18 s (420 k-points) on 4 vCPUs (Intel Xeon).", "r²SCAN single point with band energies, 3 runs (4 atoms, 240 k-points): from 11 s (bands at 66 k-points) to 51 s (bands at 378 k-points) on 4 vCPUs (Intel Xeon), summing to 73 s.", "r²SCAN+SOC single point with band energies (4 atoms, 160 k-points, with a search for the band edges over many further k-points): 9 s on 16 vCPUs (AMD EPYC).", "Together these used 9.0 vCPU-minutes."]}}